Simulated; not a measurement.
{"formula": "Ca3Au9Si2", "space_group": "Pnnm", "property": "Mössbauer parameters", "of": {"nucleus": "197Au"}, "method": {"name": "r²SCAN", "program": "dft", "known_error": "Those of linear gold(I) were 11 to 38% too small, and those of square-planar gold(III) up to 1.9 mm/s off, most of all where the measured one is near zero."}, "notes": ["Spin–orbit coupling is left out, which can move the gradients at and beside Au. In our tests it moved some heavy elements' by next to nothing, and Bi's in Bi₂Se₃ by over half.", "Where the asymmetry is near 1, the signs and Vzz's axis say little.", "The line was fitted to shifts from −1.47 to +2.45 mm/s, so one outside that range may be further off."], "caution": "Some of these results are doubtful; see the notes after them.", "structure": {"cell": {"a": 9.3, "b": 13.426, "c": 4.461}, "sites": [["Ca", "2a", 0, 0, 0], ["Ca", "4g", 0.0082, 0.3145, 0], ["Au", "2d", 0, 0.5, 0.5], ["Au", "4g", 0.2196, 0.5044, 0], ["Au", "4g", 0.2582, 0.139, 0], ["Au", "4g", 0.2774, 0.8603, 0], ["Au", "4g", 0.4087, 0.3408, 0], ["Si", "4g", 0.3365, 0.6816, 0]], "relaxed_in": "r²SCAN", "starting_structure": "a guess, made by putting other elements into another crystal's structure, and relaxing or resizing it with learned potentials"}, "values": {"sites": {"Au1": {"isomer_shift_mm_per_s": null, "quadrupole_splitting_mm_per_s": -1.35, "Vzz_1e21_V_per_m2": -12.7, "asymmetry": 0.11, "Vzz_axis": "at 38° to its shortest bond (to Au)"}, "Au2": {"isomer_shift_mm_per_s": null, "quadrupole_splitting_mm_per_s": 2.23, "Vzz_1e21_V_per_m2": 20.1, "asymmetry": 0.5, "Vzz_axis": "along a"}, "Au3": {"isomer_shift_mm_per_s": null, "quadrupole_splitting_mm_per_s": -3.73, "Vzz_1e21_V_per_m2": -30.9, "asymmetry": 0.94, "Vzz_axis": "along c"}, "Au4": {"isomer_shift_mm_per_s": null, "quadrupole_splitting_mm_per_s": 1.59, "Vzz_1e21_V_per_m2": 14.9, "asymmetry": 0.21, "Vzz_axis": "along a"}, "Au5": {"isomer_shift_mm_per_s": null, "quadrupole_splitting_mm_per_s": -2.82, "Vzz_1e21_V_per_m2": -26.2, "asymmetry": 0.3, "Vzz_axis": "at 18° to its shortest bond (to Si)"}}}, "ground_state": {"method": "r²SCAN", "program": "dft", "energy_above_hull_meV_per_atom": 0, "magnetic_order": "none"}, "notes_on_the_results": {"notes": ["The parameters are for atoms at rest. Velocities are for the γ ray of 77.3 keV. The splitting has the sign of eQVzz, for the ground level's tabulated quadrupole moment Q of +547 mb (Stone, IAEA, INDC(NDS)-0833, 2021). A site's number counts its element's sites in the structure's order.", "At Au1 the isomer shift comes out as +1.93 mm/s.", "At Au1, a coarser mesh of k-points changes the quadrupole splitting by 0.07 mm/s.", "At Au2 the isomer shift comes out as +1.82 mm/s.", "At Au3 the isomer shift comes out as +4.00 mm/s.", "At Au4 the isomer shift comes out as +3.58 mm/s.", "At Au4, a coarser mesh of k-points changes the quadrupole splitting by 0.08 mm/s.", "At Au5 the isomer shift comes out as +4.20 mm/s.", "By Löwdin's projections in the DFT code, Au2's d orbitals hold 9.71 electrons, and dxy + dx²−y² − (dxz + dyz)/2 − dz² is −0.02, with z along the axis of Vzz; Au3's d orbitals hold 9.64 electrons, and dxy + dx²−y² − (dxz + dyz)/2 − dz² is +0.10, with z along the axis of Vzz; Au5's d orbitals hold 9.68 electrons, and dxy + dx²−y² − (dxz + dyz)/2 − dz² is +0.08, with z along the axis of Vzz. These counts move charge from anions to cations, so they compare only between sites with like neighbours, and to about 0.03 electron. A positive imbalance makes Vzz more positive, but uneven p orbitals, which aren't counted, often outweigh it.", "The isomer shift is against a source in Pt, from the density at the nucleus by a straight line that is fitted to the measured shifts of 12 sites. It misses those by nearly a fifth of their range, so the shift isn't given as a value."]}, "run_times": {"this_property": ["r²SCAN single point with electric field gradients (28 atoms, 192 k-points): 5.2 min on 4 vCPUs (Intel Xeon).", "r²SCAN single point with electric field gradients on a coarser k-mesh as a check (28 atoms, 135 k-points): 1.8 min on 4 vCPUs (Intel Xeon).", "r²SCAN single point (28 atoms, 162 k-points): 74 s on 16 vCPUs (Intel Xeon).", "Together these used 48 vCPU-minutes."]}}